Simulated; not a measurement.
{"formula": "C4H16I4N2O2Sn", "space_group": "P2_1/c", "property": "effective masses", "method": {"name": "r²SCAN+rVV10 without spin–orbit coupling or phonons, as the bare bands' conductivity masses, averaged over each edge's carriers at 300 K", "program": "The DFT code and BoltzTraP2 26.3.1", "known_error": "In our tests against HSE06 with spin–orbit coupling, r²SCAN's mean masses were 8% off for the electrons of 12 semiconductors and 13% off for the holes of nine, which were mostly too light."}, "notes": ["The layers lie in the bc plane.", "A carrier's mass is the harmonic mean over directions.", "The distance to the next band is the least at one k-point, among the states within 0.1 eV of the edge.", "Spin–orbit coupling on its heavy atoms can change the masses markedly.", "Coordinates of k are in the reciprocal axes of the conventional cell.", "The remaining notes are on the crystal's structure and ground state.", "The gap in r²SCAN+rVV10 is typically 20 to 30% too narrow, by our tests.", "With spin–orbit coupling a gap in r²SCAN+rVV10 is usually too narrow, so it needn't be nearer the real one than the gap without."], "caution": "The crystal's structure or ground state is in some doubt; see the notes after the results.", "structure": {"cell": {"a": 9.998, "b": 8.929, "c": 8.852, "beta": 100.85}, "sites": [["N", "4e", 0.2789, 0.0722, 0.4712], ["H", "4e", 0.206, 0.0017, 0.4119], ["H", "4e", 0.2393, 0.0504, 0.6956], ["H", "4e", 0.2412, 0.1797, 0.4655], ["H", "4e", 0.2618, 0.704, 0.0968], ["H", "4e", 0.362, 0.0746, 0.4177], ["H", "4e", 0.3862, 0.6706, 0.2642], ["H", "4e", 0.4106, 0.0927, 0.6833], ["H", "4e", 0.4611, 0.7243, 0.5417], ["Sn", "2a", 0, 0, 0], ["C", "4e", 0.3219, 0.0253, 0.635], ["C", "4e", 0.3532, 0.6393, 0.1433], ["O", "4e", 0.4569, 0.6681, 0.0561], ["I", "4e", 0.0249, 0.715, 0.7907], ["I", "4e", 0.3169, 0.0436, 0.0695]], "relaxed_in": "r²SCAN+rVV10", "starting_structure": "a measured one from the Crystallography Open Database"}, "values": {"electron_mass_mₑ": 0.3, "electron_masses_by_direction_mₑ": {"along b": 0.2, "along c": 0.2, "normal to the bc plane": 26}, "electron_mass_within_layers_mₑ": 0.2, "electron_density_of_states_mass_mₑ": 1.3, "effective_density_of_conduction_states_at_300_K_per_cm3": 3.7e+19, "conduction_bottom_at": "zone-boundary point k = (0.5, 0, 0)", "distance_to_the_next_conduction_band_eV": 0.0, "hole_mass_mₑ": 0.23, "hole_masses_by_direction_mₑ": {"along b": 0.16, "at 5° from c": 0.17, "at 5° from the normal to the bc plane": 0.78}, "hole_mass_within_layers_mₑ": 0.17, "hole_density_of_states_mass_mₑ": 0.26, "effective_density_of_valence_states_at_300_K_per_cm3": 3.3e+18, "valence_top_at": "zone-boundary point k = (0.5, 0, 0)", "distance_to_the_next_valence_band_eV": 0.91}, "ground_state": {"method": "r²SCAN+rVV10", "program": "dft", "energy_above_hull_meV_per_atom": 85, "magnetic_order": "none"}, "notes_on_the_results": {"notes": ["The remaining notes are on the crystal's structure and ground state.", "The ground state's band edges weren't searched for again with spin–orbit coupling, so its gap with that may be too wide."]}, "run_times": {"this_property": ["r²SCAN+rVV10 single point with band energies, 6 runs (58 atoms, 18 k-points): from 21 s (bands at 26 k-points) to 94 s (bands at 320 k-points) on 16 vCPUs (AMD EPYC), summing to 6.2 min.", "BoltzTraP2, band interpolation and Boltzmann transport (58 atoms, 3 bands, 691 irreducible k-points): 11 s on 4 vCPUs (AMD EPYC).", "Together these used 1.7 vCPU-hours."]}}